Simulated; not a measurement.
{"formula": "RbNaPbCl6", "space_group": "P312", "property": "relaxed structure and formation energy", "method": {"name": "r²SCAN+rVV10", "program": "dft"}, "notes": ["A learned potential took the relaxation's first steps, and DFT finished it. No distortion of lower symmetry was looked for, except any that an order of spins or orbitals brings, so the crystal may be unstable against one.", "The values with spin–orbit coupling rest on a further run, with no atom moved. All the others leave it out. In our tests on four compounds of Pb, formation energies lay 0.12 eV per atom below measured enthalpies on average without the coupling, and 0.03 below with it.", "The hull is built from a list of measured and predicted phases of these elements, in the same method. Most of those were relaxed by a learned potential and then loosely by DFT, which in a few left the potential's cell as it was.", "Without spin–orbit coupling, which lowers free atoms of Tl, Pb, Bi and Po, the cohesive energy is too high.", "The formation energy is relative to bcc Rb, bcc Na, fcc Pb and Cl₂ molecules.", "Our list of phases has no other structure of this formula, so none was compared.", "The gap of a halide in r²SCAN+rVV10 is typically 25 to 35% too narrow, by our tests."], "values": {"formation_energy_eV_per_atom": -1.507, "energy_above_hull_meV_per_atom": 54, "cohesive_energy_eV_per_atom": 2.94, "band_gap_eV": 2.12, "gap_is_direct": false, "least_direct_gap_eV": 2.2, "density_g_per_cm3": 3.05, "volume_Å3_per_atom": 31.97, "magnetic_order": "none", "formation_energy_with_spin_orbit_eV_per_atom": -1.482, "band_gap_with_spin_orbit_eV": 2.14, "least_direct_gap_with_spin_orbit_eV": 2.2, "dimensions_of_bonding": 3, "is_polar": false, "nearest_neighbours_Å": {"Pb–Cl": 2.55, "Na–Cl": 2.76, "Rb–Cl": 3.24}, "neighbours": {"Rb": "6 Cl at 3.24 Å [RbCl₆ octahedron, angles 87 to 96°]", "Na": "6 Cl at 2.76 Å [NaCl₆ octahedron, angles 78 to 96°]", "Pb": "6 Cl at 2.55 Å [PbCl₆ octahedron, angles 86 to 95°]", "Cl": "1 Pb at 2.55 Å, 1 Na at 2.76 Å and 1 Rb at 3.24 Å"}, "lowest_mixture_of_other_formulas": [{"formula": "Rb2PbCl6", "space_group": "Fm-3m", "share_of_atoms": 0.5, "formation_energy_eV_per_atom": -1.634, "structure_is_from": "the Materials Project"}, {"formula": "NaCl", "space_group": "Fm-3m", "share_of_atoms": 0.222, "formation_energy_eV_per_atom": -2.147, "structure_is_from": "the Materials Project"}, {"formula": "PbCl2", "space_group": "Pnma", "share_of_atoms": 0.167, "formation_energy_eV_per_atom": -1.464, "structure_is_from": "the Materials Project"}, {"formula": "Cl2", "space_group": "Cmce", "share_of_atoms": 0.111, "formation_energy_eV_per_atom": -0.207, "structure_is_from": "the Materials Project"}], "energy_above_that_mixture_meV_per_atom": 54}, "structure": {"cell": {"a": 6.946, "c": 6.886}, "sites": [["Rb", "1a", 0, 0, 0], ["Na", "1d", "1/3", "2/3", 0.5], ["Pb", "1f", "2/3", "1/3", 0.5], ["Cl", "6l", 0.3819, 0.0235, 0.7153]], "relaxed_in": "r²SCAN+rVV10", "before_relaxation": {"source": "a calculated one from the Alexandria database", "space_group": "P312", "cell": {"a": 7.134, "c": 7.101}, "sites": [["Rb", "1a", 0, 0, 0], ["Na", "1d", "1/3", "2/3", 0.5], ["Pb", "1f", "2/3", "1/3", 0.5], ["Cl", "6l", 0.3846, 0.0271, 0.7104]]}}, "notes_on_the_results": {"notes": ["Through its 6 Cl, Na shares edges with 3 Pb. Through its 6 Cl, Pb shares edges with 3 Na. That count leaves out Rb.", "No moments survive from a start with parallel spins.", "The band gap is indirect, from M to Γ. The least direct gap lies at Γ."], "on_the_method": {"known_error": "On compounds with a large volume per atom in our tests, it missed measured formation enthalpies by 0.06 eV per atom and volumes by 1.7% on average. Its competing phases and elements may have used any of our builds. Put on one zero, their energies agreed within 0.13 meV per atom in nine of ten, but about one magnetic run in fifty ended in another state."}}, "run_times": {"relaxation_and_ground_state": ["The learned potential PET-MAD, first guess at the structure, which DFT may not use (9 atoms): 22 s on 4 vCPUs (Intel Xeon).", "r²SCAN+rVV10 single point, 3 runs (9 atoms): from 4 s (3×3×3 k-mesh) to 14 s (150 k-points) on 4 vCPUs, summing to 28 s.", "r²SCAN+rVV10 relaxation (9 atoms, 4×4×4 k-mesh, 7 steps): 13 s on 4 vCPUs (AMD EPYC).", "r²SCAN+rVV10 single point with band energies, 2 runs (9 atoms, 4×4×4 k-mesh): 9 s (bands at 35 k-points) and 11 s (bands at 9 k-points) on 4 vCPUs.", "r²SCAN+rVV10+SOC single point with band energies (9 atoms, 3×3×3 k-mesh, bands at 9 k-points): 10 s on 16 vCPUs (Intel Xeon).", "Together these used 8.2 vCPU-minutes."]}}